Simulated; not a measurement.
{"material": "Sb(0001) on Ta₂O₅(110) (B-type pentoxide structure)", "family": "metal films on oxides and halides", "design": {"metal": "Sb(0001)", "substrate": "Ta2O5(110)"}, "interface": "Sb(0001) on Ta₂O₅(110) (B-type pentoxide structure)", "metal_structure": "α-arsenic", "model": "A clean film on a clean face, at 0 K. It is strained to a common cell with at least six of its atoms to a layer, and never to a smaller one or a multiple of that, even where the two lattices match, so it usually meets the face at many different sites. The work of adhesion is the work to part them, or twice the metal's surface energy if that is less. The contact angle follows from it by the Young–Dupré equation.", "method": "r²SCAN+rVV10 with PAW at 450 eV, in the DFT code. The learned potential PET-MAD searched for the face's reconstruction and the film's placing, and DFT relaxed the lowest that it found, with the ceramic's lower half held and the film's outer layers rigid. There is no dipole correction. Each material's crystal and surface energy, and an insulator's band edges, were calculated once beforehand, and aren't among this design's timed runs.", "check_against_measurements": {"summary": "The work of adhesion was compared with published wetting, mostly read at second hand (Harding 1970, Ogino 1973, Li 1992, Gladkikh 2015, and others). Nearly all is of liquid drops, whose works were divided by 0.78, the median ratio of the liquids' measured tensions to the calculated surface energies. On 46 pairs, changes were 0.73 J/m² off, against 0.84 for predicting none, but changes of substrate alone were no better than predicting none, and Fe, Co and Ni on silica came out about 1 J/m² too low. So the least change is supported only for a change of metal. A single contact angle, fitted to all pairs, does better, at 0.60. Pairs that reacted in the laboratory were left out, though some are allowed here, such as Ti on MgO. The angle was not scored, and the height and the barrier are unchecked. Three pairs that were found later, on Y₂O₃ and BaTiO₃, were missed by 0.4 to 0.6 J/m², and leave those figures nearly as they are. Only 16 of the listed crystals were compared, so the rest are unchecked, as are films of Sb, Bi and compounds.", "properties": {"work of adhesion": {"bar": "missed, with an error in a change of 0.73 J/m² where at most 0.45 was allowed, and 73% of signs right where 80% were needed", "least_change_taken_as_resolved": "0.8 J/m²"}}, "failed": {"a work of adhesion's change between two substrates": "an error in a change of 0.68 J/m², against a bar of 0.45 and 0.60 for predicting no change"}}, "warnings": ["There is no Hubbard U, and no spin unless the metal is a magnet, so electrons that pass to the oxide's cations are poorly described."], "work_of_adhesion_J_per_m2": 0.39, "work_to_part_J_per_m2": 0.39, "work_to_part_before_sides_relax_J_per_m2": 0.51, "work_to_part_by_PET_MAD_J_per_m2": 0.18, "given_back_as_sides_relax_J_per_m2": {"film": 0.04, "ceramic": 0.09}, "contact_angle_degrees": 74, "metal_surface_energy_J_per_m2": 0.3, "ceramic_surface_energy_mean_of_both_faces_J_per_m2": 1.43, "first_layer_above_highest_ceramic_atom_angstrom": 2.44, "first_layer_to_nearest_ceramic_atom": {"Sb–O": {"least_angstrom": 2.87, "mean_angstrom": 3.15, "film_atoms": 9, "film_atoms_near_the_least": 6, "near_means_within_angstrom": 0.35}, "Sb–Ta": {"least_angstrom": 3.16, "mean_angstrom": 3.65, "film_atoms": 9, "film_atoms_near_the_least": 4, "near_means_within_angstrom": 0.35}}, "in_the_top_angstrom_of_a_cell_of_the_bare_face": "2 O and 1 Ta", "area_angstrom2": 146.7, "film_principal_strains": [0.0331, -0.0275], "angle_as_laid_between_film_shortest_in_plane_bond_and_face_shortest_repeat_degrees": 30.5, "k_mesh": [4, 2, 1], "electron_barrier_with_HSE06_edges_eV": 2.42, "ceramic_HSE06_gap_on_its_mesh_eV": 4.79, "barrier_range_over_the_middle_atoms_eV": 0.8, "barrier_definition": "The bulk's HSE06 conduction edge, lined up on the electrostatic potential at the slab's middle atoms, less the slab's r²SCAN+rVV10 Fermi level. The range is the span of those atoms' line-ups. That span is between single sites of a thin, relaxed slab, and isn't the mean's error. In 173 test designs the innermost atoms alone moved the mean by at most about 0.25 eV.", "bulk_HSE06_and_r2SCAN_edges_seconds_on_16_CPUs": 100, "crystals": ["Ta₂O₅ is indexed in C2/c, with a = 12.782 Å, b = 4.846 Å, c = 5.512 Å, β = 104.2°, as DFT relaxed it. It started from the Crystallography Open Database's entry 1528678, of Nb2O5, which PET-MAD relaxed first.", "Sb is indexed in R-3m, with a = 4.328 Å, c = 11.344 Å, as DFT relaxed it. It started from the Crystallography Open Database's entry 9009655, which PET-MAD relaxed first."], "structure_relaxed_by_PET_MAD": {"cell_angstrom": [[3.944, 6.652, 0.0], [-18.105, 6.652, 0.0], [0.0, 0.0, 31.13]], "elements": ["O", "O", "O", "O", "Ta", "Ta", "Ta", "Ta", "O", "O", "O", "O", "O", "O", "O", "O", "O", "O", "O", "O", "Ta", "Ta", "Ta", "Ta", "O", "O", "O", "O", "O", "O", "O", "O", "Ta", "Ta", "Ta", "Ta", "O", "O", "O", "O", "O", "O", "O", "O", "O", "O", "O", "O", "Ta", "Ta", "Ta", "Ta", "O", "O", "O", "O", "O", "O", "O", "O", "Ta", "Ta", "Ta", "Ta", "O", "O", "O", "O", "O", "O", "O", "O", "O", "O", "O", "O", "Ta", "Ta", "Ta", "Ta", "O", "O", "O", "O", "O", "O", "O", "O", "Ta", "Ta", "Ta", "Ta", "O", "O", "O", "O", "O", "O", "O", "O", "O", "O", "O", "O", "Ta", "Ta", "Ta", "Ta", "O", "O", "O", "O", "Sb", "Sb", "Sb", "Sb", "Sb", "Sb", "Sb", "Sb", "Sb", "Sb", "Sb", "Sb", "Sb", "Sb", "Sb", "Sb", "Sb", "Sb", "Sb", "Sb", "Sb", "Sb", "Sb", "Sb", "Sb", "Sb", "Sb", "Sb", "Sb", "Sb", "Sb", "Sb", "Sb", "Sb", "Sb", "Sb", "Sb", "Sb", "Sb", "Sb", "Sb", "Sb", "Sb", "Sb", "Sb", "Sb", "Sb", "Sb", "Sb", "Sb", "Sb", "Sb", "Sb", "Sb"], "positions_angstrom": [[-12.867, 11.279, 5.5], [-11.299, 4.627, 5.5], [-0.274, 4.627, 5.5], [-5.786, 4.627, 5.5], [-12.379, 9.485, 6.097], [-6.867, 9.485, 6.097], [0.214, 2.833, 6.097], [-5.298, 2.833, 6.097], [-12.317, 7.646, 5.628], [-6.804, 7.646, 5.628], [0.276, 0.993, 5.628], [-1.292, 7.646, 5.628], [-9.869, 7.229, 6.55], [-4.356, 7.229, 6.55], [-15.381, 7.229, 6.55], [1.156, 7.229, 6.55], [-10.694, 9.727, 6.663], [-5.182, 9.727, 6.663], [-16.207, 9.727, 6.663], [-3.614, 3.075, 6.663], [-13.085, 12.768, 6.748], [-11.517, 6.116, 6.748], [-0.492, 6.116, 6.748], [-6.004, 6.116, 6.748], [-8.035, 9.365, 7.479], [-6.466, 2.713, 7.479], [-13.547, 9.365, 7.479], [-0.954, 2.713, 7.479], [-13.032, 5.5, 7.644], [-7.52, 5.5, 7.644], [-14.6, 12.152, 7.644], [-2.007, 5.5, 7.644], [-9.698, 8.483, 7.968], [-4.186, 8.483, 7.968], [-15.211, 8.483, 7.968], [-2.618, 1.831, 7.968], [-11.897, 11.856, 8.106], [-10.328, 5.204, 8.106], [0.696, 5.204, 8.106], [-4.816, 5.204, 8.106], [-11.501, 7.617, 8.439], [-5.988, 7.617, 8.439], [-17.013, 7.617, 8.439], [-0.476, 7.617, 8.439], [-8.711, 7.279, 9.082], [-3.198, 7.279, 9.082], [-14.223, 7.279, 9.082], [-1.63, 0.627, 9.082], [-10.391, 11.821, 9.203], [-8.822, 5.169, 9.203], [2.202, 5.169, 9.203], [-3.31, 5.169, 9.203], [-10.027, 9.947, 9.241], [-8.459, 3.295, 9.241], [-15.54, 9.947, 9.241], [-2.947, 3.295, 9.241], [-12.743, 9.612, 10.233], [-7.234, 9.617, 10.248], [-0.121, 2.98, 10.256], [-5.665, 2.975, 10.216], [-12.435, 7.778, 10.228], [-6.93, 7.784, 10.222], [0.155, 1.147, 10.225], [-1.415, 7.795, 10.217], [-12.536, 5.611, 10.264], [-7.029, 5.615, 10.249], [-14.103, 12.28, 10.256], [-1.508, 5.615, 10.264], [-11.308, 11.967, 10.948], [-9.748, 5.3, 10.951], [1.282, 5.336, 10.944], [-4.235, 5.298, 10.937], [-10.889, 7.732, 11.265], [-5.377, 7.727, 11.23], [-16.4, 7.74, 11.269], [0.138, 7.769, 11.247], [-13.111, 11.145, 11.419], [-11.564, 4.47, 11.452], [-0.514, 4.502, 11.454], [-6.058, 4.475, 11.426], [-8.164, 7.412, 11.753], [-2.651, 7.446, 11.724], [-13.68, 7.423, 11.756], [-1.086, 0.819, 11.747], [-9.236, 10.248, 12.103], [-7.659, 3.583, 12.081], [-14.731, 10.261, 12.065], [-2.116, 3.578, 12.084], [-9.731, 6.814, 12.591], [-4.211, 6.805, 12.551], [-15.25, 6.845, 12.597], [1.288, 6.883, 12.59], [-12.06, 9.887, 12.767], [-6.543, 9.9, 12.826], [0.583, 3.309, 12.847], [-4.972, 3.253, 12.767], [-12.945, 12.384, 12.842], [-11.385, 5.73, 12.849], [-0.355, 5.776, 12.844], [-5.862, 5.719, 12.838], [-10.513, 12.008, 13.804], [-8.932, 5.355, 13.796], [2.122, 5.46, 13.719], [-3.338, 5.41, 13.716], [-10.444, 10.118, 13.472], [-8.836, 3.464, 13.473], [-15.869, 10.204, 13.482], [-3.344, 3.509, 13.438], [-9.91, 8.238, 13.882], [-4.453, 8.204, 13.825], [-15.434, 8.287, 13.881], [-2.89, 1.641, 13.914], [-15.03, 15.621, 16.38], [-11.327, 17.671, 16.488], [-18.591, 17.698, 16.372], [-14.938, 20.026, 16.255], [-22.249, 20.176, 16.322], [-18.525, 22.56, 16.458], [-25.717, 22.459, 16.44], [-25.963, 17.905, 16.369], [-29.669, 20.052, 16.424], [-12.471, 20.054, 17.759], [-12.632, 15.582, 18.019], [-19.917, 15.61, 17.866], [-16.149, 17.854, 17.884], [-23.526, 18.086, 17.979], [-19.726, 20.125, 17.72], [-27.121, 20.132, 17.811], [-23.255, 22.399, 17.934], [-26.929, 24.524, 17.992], [-13.644, 17.979, 20.339], [-13.824, 13.544, 20.339], [-17.23, 20.197, 20.339], [-17.409, 15.762, 20.339], [-20.815, 22.414, 20.339], [-20.994, 17.979, 20.339], [-24.4, 24.631, 20.339], [-24.579, 20.197, 20.339], [-28.164, 22.414, 20.339], [-14.959, 15.762, 21.849], [-11.195, 17.979, 21.849], [-18.544, 17.979, 21.849], [-14.78, 20.197, 21.849], [-22.129, 20.197, 21.849], [-18.365, 22.414, 21.849], [-25.715, 22.414, 21.849], [-25.894, 17.979, 21.849], [-29.479, 20.197, 21.849], [-12.33, 20.197, 24.12], [-12.509, 15.762, 24.12], [-19.859, 15.762, 24.12], [-16.094, 17.979, 24.12], [-23.444, 17.979, 24.12], [-19.68, 20.197, 24.12], [-27.029, 20.197, 24.12], [-23.265, 22.414, 24.12], [-26.85, 24.631, 24.12], [-13.644, 17.979, 25.63], [-13.824, 13.544, 25.63], [-17.23, 20.197, 25.63], [-17.409, 15.762, 25.63], [-20.815, 22.414, 25.63], [-20.994, 17.979, 25.63], [-24.4, 24.631, 25.63], [-24.579, 20.197, 25.63], [-28.164, 22.414, 25.63]]}, "structure_relaxed_by_DFT": {"cell_angstrom": [[3.944, 6.652, 0.0], [-18.105, 6.652, 0.0], [0.0, 0.0, 31.13]], "elements": ["O", "O", "O", "O", "Ta", "Ta", "Ta", "Ta", "O", "O", "O", "O", "O", "O", "O", "O", "O", "O", "O", "O", "Ta", "Ta", "Ta", "Ta", "O", "O", "O", "O", "O", "O", "O", "O", "Ta", "Ta", "Ta", "Ta", "O", "O", "O", "O", "O", "O", "O", "O", "O", "O", "O", "O", "Ta", "Ta", "Ta", "Ta", "O", "O", "O", "O", "O", "O", "O", "O", "Ta", "Ta", "Ta", "Ta", "O", "O", "O", "O", "O", "O", "O", "O", "O", "O", "O", "O", "Ta", "Ta", "Ta", "Ta", "O", "O", "O", "O", "O", "O", "O", "O", "Ta", "Ta", "Ta", "Ta", "O", "O", "O", "O", "O", "O", "O", "O", "O", "O", "O", "O", "Ta", "Ta", "Ta", "Ta", "O", "O", "O", "O", "Sb", "Sb", "Sb", "Sb", "Sb", "Sb", "Sb", "Sb", "Sb", "Sb", "Sb", "Sb", "Sb", "Sb", "Sb", "Sb", "Sb", "Sb", "Sb", "Sb", "Sb", "Sb", "Sb", "Sb", "Sb", "Sb", "Sb", "Sb", "Sb", "Sb", "Sb", "Sb", "Sb", "Sb", "Sb", "Sb", "Sb", "Sb", "Sb", "Sb", "Sb", "Sb", "Sb", "Sb", "Sb", "Sb", "Sb", "Sb", "Sb", "Sb", "Sb", "Sb", "Sb", "Sb"], "positions_angstrom": [[-12.867, 11.279, 5.5], [-11.299, 4.627, 5.5], [-0.274, 4.627, 5.5], [-5.786, 4.627, 5.5], [-12.379, 9.485, 6.097], [-6.867, 9.485, 6.097], [0.214, 2.833, 6.097], [-5.298, 2.833, 6.097], [-12.317, 7.646, 5.628], [-6.804, 7.646, 5.628], [0.276, 0.993, 5.628], [-1.292, 7.646, 5.628], [-9.869, 7.229, 6.55], [-4.356, 7.229, 6.55], [-15.381, 7.229, 6.55], [1.156, 7.229, 6.55], [-10.694, 9.727, 6.663], [-5.182, 9.727, 6.663], [-16.207, 9.727, 6.663], [-3.614, 3.075, 6.663], [-13.085, 12.768, 6.748], [-11.517, 6.116, 6.748], [-0.492, 6.116, 6.748], [-6.004, 6.116, 6.748], [-8.035, 9.365, 7.479], [-6.466, 2.713, 7.479], [-13.547, 9.365, 7.479], [-0.954, 2.713, 7.479], [-13.032, 5.5, 7.644], [-7.52, 5.5, 7.644], [-14.6, 12.152, 7.644], [-2.007, 5.5, 7.644], [-9.698, 8.483, 7.968], [-4.186, 8.483, 7.968], [-15.211, 8.483, 7.968], [-2.618, 1.831, 7.968], [-11.897, 11.856, 8.106], [-10.328, 5.204, 8.106], [0.696, 5.204, 8.106], [-4.816, 5.204, 8.106], [-11.501, 7.617, 8.439], [-5.988, 7.617, 8.439], [-17.013, 7.617, 8.439], [-0.476, 7.617, 8.439], [-8.711, 7.279, 9.082], [-3.198, 7.279, 9.082], [-14.223, 7.279, 9.082], [-1.63, 0.627, 9.082], [-10.391, 11.821, 9.203], [-8.822, 5.169, 9.203], [2.202, 5.169, 9.203], [-3.31, 5.169, 9.203], [-10.027, 9.947, 9.241], [-8.459, 3.295, 9.241], [-15.54, 9.947, 9.241], [-2.947, 3.295, 9.241], [-12.734, 9.616, 10.22], [-7.23, 9.625, 10.228], [-0.119, 2.984, 10.236], [-5.658, 2.977, 10.202], [-12.445, 7.776, 10.228], [-6.944, 7.787, 10.218], [0.142, 1.146, 10.225], [-1.429, 7.792, 10.215], [-12.536, 5.609, 10.256], [-7.029, 5.613, 10.238], [-14.102, 12.279, 10.246], [-1.509, 5.611, 10.257], [-11.308, 11.97, 10.937], [-9.748, 5.303, 10.941], [1.28, 5.337, 10.932], [-4.238, 5.301, 10.926], [-10.903, 7.718, 11.262], [-5.392, 7.717, 11.221], [-16.415, 7.729, 11.267], [0.123, 7.759, 11.241], [-13.112, 11.142, 11.413], [-11.566, 4.466, 11.451], [-0.521, 4.492, 11.452], [-6.062, 4.473, 11.418], [-8.175, 7.419, 11.734], [-2.662, 7.452, 11.71], [-13.694, 7.429, 11.742], [-1.099, 0.824, 11.73], [-9.229, 10.252, 12.099], [-7.652, 3.584, 12.075], [-14.723, 10.266, 12.056], [-2.109, 3.586, 12.098], [-9.729, 6.806, 12.596], [-4.216, 6.802, 12.551], [-15.255, 6.845, 12.602], [1.28, 6.88, 12.587], [-12.062, 9.896, 12.768], [-6.551, 9.903, 12.817], [0.574, 3.312, 12.839], [-4.975, 3.261, 12.768], [-12.951, 12.38, 12.843], [-11.389, 5.729, 12.854], [-0.363, 5.77, 12.843], [-5.876, 5.715, 12.834], [-10.522, 12.016, 13.8], [-8.938, 5.356, 13.784], [2.107, 5.465, 13.71], [-3.356, 5.419, 13.707], [-10.445, 10.124, 13.47], [-8.841, 3.459, 13.462], [-15.876, 10.208, 13.467], [-3.353, 3.51, 13.451], [-9.914, 8.237, 13.869], [-4.47, 8.199, 13.81], [-15.441, 8.292, 13.873], [-2.906, 1.634, 13.909], [-15.006, 15.618, 16.307], [-11.309, 17.665, 16.457], [-18.598, 17.684, 16.337], [-14.974, 20.016, 16.183], [-22.235, 20.191, 16.289], [-18.497, 22.584, 16.464], [-25.726, 22.452, 16.4], [-25.959, 17.892, 16.314], [-29.679, 20.046, 16.392], [-12.488, 20.046, 17.695], [-12.639, 15.571, 17.996], [-19.909, 15.581, 17.851], [-16.139, 17.829, 17.835], [-23.536, 18.11, 17.956], [-19.718, 20.139, 17.702], [-27.132, 20.106, 17.782], [-23.256, 22.398, 17.909], [-26.925, 24.519, 17.976], [-13.642, 17.99, 20.264], [-13.821, 13.555, 20.264], [-17.227, 20.207, 20.264], [-17.407, 15.772, 20.264], [-20.812, 22.425, 20.264], [-20.992, 17.99, 20.264], [-24.398, 24.642, 20.264], [-24.577, 20.207, 20.264], [-28.162, 22.425, 20.264], [-14.957, 15.772, 21.775], [-11.192, 17.99, 21.775], [-18.542, 17.99, 21.775], [-14.778, 20.207, 21.775], [-22.127, 20.207, 21.775], [-18.363, 22.425, 21.775], [-25.712, 22.425, 21.775], [-25.892, 17.99, 21.775], [-29.477, 20.207, 21.775], [-12.328, 20.207, 24.046], [-12.507, 15.772, 24.046], [-19.856, 15.772, 24.046], [-16.092, 17.99, 24.046], [-23.442, 17.99, 24.046], [-19.677, 20.207, 24.046], [-27.027, 20.207, 24.046], [-23.262, 22.425, 24.046], [-26.848, 24.642, 24.046], [-13.642, 17.99, 25.556], [-13.821, 13.555, 25.556], [-17.227, 20.207, 25.556], [-17.407, 15.772, 25.556], [-20.812, 22.425, 25.556], [-20.992, 17.99, 25.556], [-24.398, 24.642, 25.556], [-24.577, 20.207, 25.556], [-28.162, 22.425, 25.556]]}, "run_times": ["search of a film's placings with PET-MAD (166 atoms): 116 s on 16 vCPUs (AMD EPYC).", "r²SCAN+rVV10 relaxation of a slab, 5 runs (54 to 166 atoms): 70 to 511 s each on 16 vCPUs (AMD EPYC, Intel Xeon).", "r²SCAN+rVV10 levels of a slab (166 atoms): 170 s on 16 vCPUs (AMD EPYC)."]}